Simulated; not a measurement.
{"formula": "Co3P2", "space_group": "P-4m2", "property": "Bader charges", "method": {"name": "r²SCAN, with Bader's analysis of the density", "program": "our DFT code", "known_error": "In our tests on over 100 crystals, our DFT code's and VASP's mean charges of an element differed by 0.01 e in the median, and by about 0.3 e at most, in perchlorates, where our DFT code's match a calculation with all the electrons."}, "notes": ["Sites are numbered by element in the order of the structure's list, and are given only where an element's atoms differ by 0.05 e or more.", "A Bader charge is not an oxidation state: in a salt it's usually smaller, and in an alloy it also counts how the atoms share the space.", "Our own script averages the atoms' charges, and gives any maximum of the density on a bond between two like atoms of a non-metal or metalloid to those atoms.", "Electrons between the atoms, as in an electride, count as an atom's unless the density has a maximum there.", "The remaining notes are on the crystal's structure and ground state.", "r²SCAN puts the magnetic metals Cr, Fe and Co too low in energy beside many of their compounds, so one that has been made can seem unstable, most of all where that element is among its competing phases."], "caution": "The crystal's structure or ground state is in some doubt; see the notes after the results.", "values": {"mean_charges_e": {"Co": 0.24, "P": -0.36}, "charges_of_unlike_sites_e": {"Co1": 0.2, "Co2": 0.26}, "mean_basin_volumes_Å3": {"Co": 10.0, "P": 13.2}}, "structure": {"cell": {"a": 3.125, "c": 5.756}, "sites": [["Co", "1a", 0, 0, 0], ["Co", "2g", 0, 0.5, 0.3666], ["P", "2g", 0, 0.5, 0.745]], "relaxed_in": "r²SCAN", "starting_structure": "a calculated one from the Alexandria database"}, "ground_state": {"method": "r²SCAN", "program": "our DFT code", "energy_above_hull_meV_per_atom": 76, "magnetic_order": "ferromagnetic", "kind_of_order_is_decided_in_this_method": false}, "notes_on_the_results": {"notes": ["The remaining notes are on the crystal's structure and ground state.", "The magnetic order is undecided, since the lowest states are too close to rank with confidence. DFT often gives a metal weak moments that the real one lacks, so this one's may not be real."]}, "run_times": {"this_property": ["Our DFT code, r²SCAN single point with Bader charges (5 atoms, 1,452 k-points, spin-polarised): 1.7 min on 4 vCPUs (AMD EPYC)."]}}